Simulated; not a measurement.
{"material": "amorphous Ti₀.₆Zn₀.₄O₁.₆ on SiGe", "family": "amorphous insulators on silicon, germanium and other cubic channels", "design": {"channel": "SiGe", "host": "Ti", "guest": "Zn", "share": 0.4, "nitrogen": 0}, "what": "one cell of amorphous Ti₀.₆Zn₀.₄O₁.₆", "formula": "Ti27Zn18O72", "method": "Quenched from the melt with the learned potential PET-MAD, which also gave the vibrations, and relaxed with its cell in r²SCAN (our DFT code). The gap with vibrations is from one snapshot, so its difference from the gap at rest is noisy. A gap is at Γ. It passes over one filled level for every 20 anions, and up to as many empty ones that are spread over fewer than ten atoms. The optical permittivity is from r²SCAN in VASP.", "check_against_measurements": {"summary": "This method failed its check, against internal photoemission from one group on 12 channels and photoemission from seven groups on silicon. Between channels, a change in the insulator's conduction edge over the channel's valence edge was 0.68 eV off (root mean square), where 0.5 was allowed and predicting no change gives 0.70. A change of insulator was 0.69 eV off for electrons, against 0.64, and 0.87 for holes, against 0.92. Without silica, both were about twice as far off as predicting no change. Against internal photoemission, the conduction edges of insulators other than silica lay 0.5 eV too low on silicon, on average, and 0.5 eV too high on germanium. Barriers for holes were 0.7 eV too high on average, and Al₂O₃'s and HfO₂'s on silicon 0.9 to 2.3 eV too high. Nine of the alloy channels weren't compared, SiGe among them. The channel's gap, which the barrier for electrons subtracts, is unchecked, as are the density, the permittivity and the bonds.", "properties": {}}, "caveats": ["By our own rule, a cell is partly crystallised if its cations' strongest Bragg peak is over half a perfect crystal's. Glassy ones have 0.15 to 0.4 of it, and some lie between.", "The hybrid's gaps of these glasses can miss those of real films by about 2 eV either way. Silica's is 9.9 eV against a measured 8.9 (Afanas'ev and Stesmans, 2000)."], "quench_ps": 15.3, "partly_crystallised": false, "density_g_cm3": 4.013, "optical_permittivity_zz": 4.324, "gap_ev": {"r2scan": 3.342, "hse06": 4.632, "dielectric_dependent_pbe0": 5.214, "dielectric_dependent_pbe0_with_vibrations": 4.97}, "cations": {"Ti": {"anions_around": 5.185, "median_bond_angstrom": 1.903}, "Zn": {"anions_around": 4.167, "median_bond_angstrom": 1.999}}, "largest_force_left_ev_angstrom": 0.148, "structure_from_learned_potential": {"lattice_angstrom": [[11.483, 0.0, 0.0], [0.0, 11.483, 0.0], [0.0, 0.0, 11.483]], "sites_fractional": [["O", 0.8962, 0.972, 0.5204], ["Ti", 0.4052, 0.7375, 0.0292], ["O", 0.025, 0.0147, 0.7333], ["O", 0.5638, 0.1297, 0.6691], ["Ti", 0.354, 0.5901, 0.2907], ["O", 0.6989, 0.8672, 0.1142], ["Ti", 0.7706, 0.7854, 0.2443], ["O", 0.4879, 0.5905, 0.994], ["O", 0.4375, 0.7284, 0.426], ["Ti", 0.6455, 0.485, 0.6694], ["O", 0.4744, 0.0981, 0.4649], ["O", 0.3644, 0.8662, 0.5921], ["O", 0.2794, 0.5238, 0.1767], ["O", 0.2277, 0.6935, 0.3578], ["O", 0.083, 0.8385, 0.1946], ["O", 0.2265, 0.1731, 0.9062], ["O", 0.1485, 0.8535, 0.5051], ["O", 0.9698, 0.5951, 0.5346], ["Ti", 0.8505, 0.6294, 0.4404], ["Ti", 0.9726, 0.5706, 0.9325], ["O", 0.9032, 0.7294, 0.3301], ["O", 0.7022, 0.2759, 0.8954], ["O", 0.8019, 0.8765, 0.6978], ["O", 0.0621, 0.5354, 0.8062], ["O", 0.6799, 0.3309, 0.6162], ["Ti", 0.6218, 0.4708, 0.3729], ["Zn", 0.2088, 0.1866, 0.2354], ["O", 0.5752, 0.6475, 0.7056], ["Ti", 0.4062, 0.0503, 0.3024], ["Ti", 0.1063, 0.2092, 0.9999], ["O", 0.3172, 0.9165, 0.3176], ["Zn", 0.0446, 0.934, 0.5913], ["O", 0.4288, 0.7438, 0.8532], ["Ti", 0.8011, 0.8001, 0.99], ["Zn", 0.2919, 0.4422, 0.026], ["O", 0.5648, 0.4526, 0.805], ["O", 0.4135, 0.7248, 0.1964], ["Ti", 0.7018, 0.0232, 0.1985], ["O", 0.4765, 0.8865, 0.0211], ["Zn", 0.5253, 0.8064, 0.2984], ["O", 0.2172, 0.7173, 0.7225], ["O", 0.9636, 0.2099, 0.9357], ["O", 0.2417, 0.9254, 0.8343], ["Zn", 0.2453, 0.8046, 0.1927], ["O", 0.8857, 0.9208, 0.9305], ["Zn", 0.1925, 0.0695, 0.7736], ["O", 0.3594, 0.1249, 0.171], ["Ti", 0.02, 0.9835, 0.1989], ["O", 0.3738, 0.5323, 0.6754], ["Ti", 0.477, 0.9955, 0.6154], ["Ti", 0.4641, 0.5711, 0.8287], ["O", 0.6607, 0.6989, 0.2989], ["O", 0.6531, 0.1354, 0.1126], ["O", 0.3191, 0.4906, 0.4186], ["O", 0.435, 0.3086, 0.5504], ["Zn", 0.0867, 0.2824, 0.4484], ["Ti", 0.8814, 0.0957, 0.4123], ["O", 0.7488, 0.9157, 0.3561], ["O", 0.2138, 0.2957, 0.5517], ["O", 0.2743, 0.1353, 0.3842], ["O", 0.6742, 0.7697, 0.8959], ["O", 0.9384, 0.226, 0.4862], ["Ti", 0.6282, 0.1448, 0.8201], ["Zn", 0.8333, 0.2392, 0.6192], ["O", 0.9148, 0.3475, 0.7247], ["O", 0.5027, 0.5158, 0.2751], ["O", 0.107, 0.1012, 0.1195], ["Zn", 0.9523, 0.5022, 0.6722], ["O", 0.5812, 0.5213, 0.5157], ["O", 0.7563, 0.7322, 0.524], ["Ti", 0.3295, 0.1843, 0.5256], ["Ti", 0.0578, 0.4302, 0.1966], ["Ti", 0.6035, 0.2193, 0.5196], ["O", 0.4315, 0.3409, 0.0484], ["O", 0.0493, 0.5436, 0.3061], ["O", 0.8733, 0.9619, 0.1692], ["O", 0.0202, 0.0535, 0.3408], ["O", 0.0427, 0.569, 0.0741], ["O", 0.314, 0.0858, 0.6452], ["Ti", 0.2865, 0.8197, 0.4477], ["Zn", 0.7645, 0.2958, 0.2353], ["Ti", 0.5596, 0.8874, 0.892], ["Zn", 0.3728, 0.1808, 0.0066], ["O", 0.5464, 0.978, 0.2655], ["O", 0.6734, 0.0002, 0.8732], ["O", 0.5038, 0.156, 0.9078], ["Zn", 0.594, 0.2741, 0.0315], ["O", 0.8095, 0.1398, 0.7597], ["O", 0.7798, 0.5025, 0.3744], ["O", 0.7937, 0.1412, 0.2839], ["O", 0.7845, 0.5521, 0.6938], ["O", 0.1704, 0.5065, 0.5982], ["O", 0.8681, 0.449, 0.9454], ["O", 0.6236, 0.3113, 0.3802], ["Ti", 0.2145, 0.5672, 0.7434], ["Ti", 0.8709, 0.9902, 0.7873], ["Ti", 0.7512, 0.891, 0.5218], ["Zn", 0.7493, 0.7148, 0.7427], ["O", 0.832, 0.6829, 0.1132], ["O", 0.7267, 0.1256, 0.5039], ["O", 0.2571, 0.7529, 0.0309], ["O", 0.1462, 0.3491, 0.0606], ["O", 0.886, 0.6931, 0.889], ["O", 0.9082, 0.3856, 0.185], ["O", 0.6745, 0.4046, 0.139], ["Ti", 0.8576, 0.3032, 0.8649], ["Ti", 0.321, 0.4317, 0.5576], ["O", 0.4721, 0.9411, 0.7669], ["O", 0.3039, 0.521, 0.8759], ["Ti", 0.3265, 0.8339, 0.7567], ["Zn", 0.1236, 0.59, 0.4519], ["Zn", 0.5193, 0.4752, 0.1116], ["Zn", 0.8055, 0.5068, 0.1086], ["Zn", 0.0182, 0.6828, 0.2035], ["Zn", 0.5233, 0.6937, 0.5572], ["O", 0.1206, 0.3151, 0.2916], ["O", 0.5955, 0.9061, 0.5579]]}, "structure_after_r2scan": {"lattice_angstrom": [[11.565, -0.298, 0.086], [-0.298, 11.551, -0.186], [0.086, -0.186, 11.228]], "sites_fractional": [["O", 0.8759, 0.9852, 0.5366], ["Ti", 0.4165, 0.7286, 0.0285], ["O", 0.042, 0.0395, 0.6851], ["O", 0.5694, 0.1285, 0.6629], ["Ti", 0.3463, 0.5872, 0.2981], ["O", 0.7192, 0.8955, 0.1094], ["Ti", 0.7904, 0.7808, 0.2168], ["O", 0.4878, 0.5825, 0.9918], ["O", 0.4226, 0.7109, 0.4309], ["Ti", 0.6485, 0.4824, 0.6685], ["O", 0.4712, 0.1047, 0.4595], ["O", 0.3605, 0.8614, 0.5983], ["O", 0.2683, 0.5186, 0.182], ["O", 0.2113, 0.6785, 0.3671], ["O", 0.1214, 0.849, 0.2166], ["O", 0.2131, 0.1702, 0.9038], ["O", 0.145, 0.8523, 0.5061], ["O", 0.9636, 0.6004, 0.5491], ["Ti", 0.8663, 0.6286, 0.4284], ["Ti", 0.9618, 0.6039, 0.9784], ["O", 0.9172, 0.7365, 0.3217], ["O", 0.707, 0.2749, 0.9015], ["O", 0.7742, 0.876, 0.6841], ["O", 0.0508, 0.5574, 0.839], ["O", 0.6879, 0.3329, 0.6093], ["Ti", 0.6199, 0.4635, 0.3564], ["Zn", 0.2163, 0.1923, 0.2358], ["O", 0.5744, 0.6389, 0.7037], ["Ti", 0.4047, 0.0507, 0.303], ["Ti", 0.0937, 0.2055, 0.0011], ["O", 0.3254, 0.9105, 0.3298], ["Zn", 0.0487, 0.9735, 0.5208], ["O", 0.4397, 0.7368, 0.8518], ["Ti", 0.8433, 0.8539, 0.9711], ["Zn", 0.2846, 0.4345, 0.0291], ["O", 0.5546, 0.444, 0.7959], ["O", 0.4086, 0.7194, 0.2016], ["Ti", 0.6838, 0.0173, 0.2082], ["O", 0.4938, 0.8745, 0.03], ["Zn", 0.5243, 0.7983, 0.3151], ["O", 0.2207, 0.713, 0.7333], ["O", 0.9545, 0.2211, 0.9378], ["O", 0.2578, 0.9335, 0.8398], ["Zn", 0.2758, 0.8289, 0.1756], ["O", 0.8976, 0.9667, 0.8799], ["Zn", 0.1907, 0.0589, 0.7635], ["O", 0.3549, 0.1116, 0.1656], ["Ti", 0.0355, 0.9711, 0.2028], ["O", 0.3722, 0.5402, 0.6688], ["Ti", 0.4803, 0.99, 0.6142], ["Ti", 0.4617, 0.5645, 0.8229], ["O", 0.6626, 0.7219, 0.2744], ["O", 0.6358, 0.1478, 0.1429], ["O", 0.3038, 0.4828, 0.4271], ["O", 0.4285, 0.3126, 0.5544], ["Zn", 0.082, 0.2745, 0.4543], ["Ti", 0.8618, 0.0901, 0.4005], ["O", 0.7685, 0.9313, 0.3443], ["O", 0.2082, 0.2814, 0.5596], ["O", 0.2714, 0.1287, 0.3833], ["O", 0.7016, 0.7855, 0.8975], ["O", 0.9281, 0.2237, 0.479], ["Ti", 0.6294, 0.1449, 0.8212], ["Zn", 0.8393, 0.2575, 0.6198], ["O", 0.9109, 0.3632, 0.7379], ["O", 0.493, 0.5153, 0.2798], ["O", 0.1028, 0.0999, 0.1255], ["Zn", 0.9454, 0.5254, 0.6992], ["O", 0.5903, 0.5127, 0.5094], ["O", 0.7617, 0.7229, 0.5045], ["Ti", 0.3294, 0.1811, 0.53], ["Ti", 0.0468, 0.4238, 0.2087], ["Ti", 0.6016, 0.2203, 0.5124], ["O", 0.4167, 0.3351, 0.0549], ["O", 0.0256, 0.5277, 0.3341], ["O", 0.9231, 0.8951, 0.1207], ["O", 0.0131, 0.03, 0.3566], ["O", 0.048, 0.5781, 0.1064], ["O", 0.3265, 0.0802, 0.6468], ["Ti", 0.2788, 0.812, 0.4547], ["Zn", 0.7506, 0.2724, 0.2211], ["Ti", 0.5789, 0.8832, 0.896], ["Zn", 0.3593, 0.1753, 0.9967], ["O", 0.5402, 0.9667, 0.2749], ["O", 0.6667, 0.0164, 0.8974], ["O", 0.4991, 0.1653, 0.9039], ["Zn", 0.5786, 0.2656, 0.0387], ["O", 0.8011, 0.1345, 0.7324], ["O", 0.7741, 0.5184, 0.3439], ["O", 0.8233, 0.1242, 0.2492], ["O", 0.7802, 0.5604, 0.7145], ["O", 0.1575, 0.4907, 0.6223], ["O", 0.8635, 0.4699, 0.9649], ["O", 0.6211, 0.3065, 0.3703], ["Ti", 0.1975, 0.5661, 0.7659], ["Ti", 0.883, 0.0065, 0.7229], ["Ti", 0.7429, 0.8785, 0.5147], ["Zn", 0.7316, 0.7199, 0.7357], ["O", 0.8306, 0.6661, 0.103], ["O", 0.7142, 0.1309, 0.4703], ["O", 0.2703, 0.7537, 0.0207], ["O", 0.1351, 0.3464, 0.0634], ["O", 0.9359, 0.7439, 0.9127], ["O", 0.9012, 0.371, 0.1866], ["O", 0.6597, 0.4015, 0.1517], ["Ti", 0.8585, 0.3279, 0.8847], ["Ti", 0.3095, 0.4237, 0.5664], ["O", 0.492, 0.9318, 0.763], ["O", 0.2993, 0.5091, 0.875], ["Ti", 0.3329, 0.8305, 0.7662], ["Zn", 0.1184, 0.5712, 0.4759], ["Zn", 0.5125, 0.4717, 0.1108], ["Zn", 0.7972, 0.5037, 0.1428], ["Zn", 0.0683, 0.6855, 0.2491], ["Zn", 0.49, 0.6478, 0.5595], ["O", 0.1189, 0.3111, 0.2946], ["O", 0.588, 0.9053, 0.529]]}, "run_times": ["r²SCAN and HSE06 on the channel's crystal in our DFT code (8 atoms): 40 s on 16 vCPUs (AMD EPYC).", "melt, quench and vibrations of the glass with PET-MAD, 6 runs (117 atoms): 964 to 1,126 s each on 4 vCPUs (Intel Xeon).", "r²SCAN relaxation of the glass in our DFT code, 6 runs (117 atoms): 205 to 996 s each on 16 vCPUs (AMD EPYC, Intel Xeon).", "levels of the glass in our DFT code, once with HSE06 and twice with dielectric-dependent PBE0, 6 runs (117 atoms): 366 to 647 s each on 16 vCPUs (AMD EPYC, Intel Xeon).", "melt and quench of the insulator on the channel with PET-MAD, 10 runs (234 atoms): 597 to 1,031 s each on 16 vCPUs (AMD EPYC, Intel Xeon).", "r²SCAN relaxation of the stack in our DFT code, 10 runs (234 atoms): 188 to 335 s each on 16 vCPUs (AMD EPYC)."]}